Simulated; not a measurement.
{"formula": "Sr2UPuO6", "space_group": "P2_1/c", "property": "electric field gradients and quadrupole couplings", "method": {"name": "r²SCAN+U (U = 1 eV on uranium and 1 eV on Pu)", "program": "dft", "known_error": "In our tests on 74 crystals, none a known magnet or with a U, 83 quadrupole couplings lay typically 10% from the measured ones, but small ones can be far off, and in four salts with nearly degenerate d orbitals Fe's Mössbauer splittings were mostly 1.6 to 3 times too large."}, "notes": ["The gradients are for atoms at rest. Vzz is the tensor's principal value of largest size. A coupling is the size of eQVzz/h, for the isotope's tabulated quadrupole moment Q (Stone, IAEA, INDC(NDS)-0833, 2021). A site's number counts its element's sites in the structure's order.", "Spin–orbit coupling is left out, which can move the gradients at and beside U and Pu. In our tests it moved some heavy elements' by next to nothing, and Bi's in Bi₂Se₃ by over half.", "The gradients are those of the magnetic state, whose order, uneven filling of the orbitals or slight distortion can give a site a gradient or an asymmetry that the structure's symmetry forbids. Where it makes a site's atoms differ, the largest is given. An NQR line leaves out the hyperfine field of that order, which would split it.", "The remaining notes are on the crystal's structure and ground state.", "The ground state's moments on uranium and plutonium are the spins alone, without the orbital moments that spin–orbit coupling brings. The real moments on uranium and plutonium, and their order, may be quite different, or they may vanish.", "In our tests on UO₂, CeO₂ and CeF₃, the gap in r²SCAN+U was about 1 to 3 eV too narrow (against the measured gaps in Chen and Kaltsoyannis, J. Phys. Chem. C 126, 11426, 2022; Lukens et al., Chemical Science, 2023; and Itoh et al., Journal of Luminescence, 2009).", "With spin–orbit coupling a gap in r²SCAN+U is usually too narrow, so it needn't be nearer the real one than the gap without.", "r²SCAN+U can choose the wrong magnetic order, or give one to a crystal that really has none."], "caution": "The crystal's structure or ground state is in some doubt; see the notes after the results.", "structure": {"cell": {"a": 5.997, "b": 6.189, "c": 10.468, "beta": 124.68}, "sites": [["Sr", "4e", 0.268, 0.0475, 0.7537], ["U", "2a", 0, 0, 0], ["Pu", "2d", 0.5, 0, 0.5], ["O", "4e", 0.1266, 0.0513, 0.2372], ["O", "4e", 0.2589, 0.7152, 0.0668], ["O", "4e", 0.3417, 0.1912, 0.0517]], "relaxed_in": "r²SCAN+U (U = 1 eV on uranium and 1 eV on Pu)", "starting_structure": "a calculated one from the Alexandria database"}, "values": {"sites": {"Sr": {"Vzz_1e21_V_per_m2": -5.75, "asymmetry": 0.59, "isotope": "87Sr", "quadrupole_coupling_size_MHz": 42.4, "highest_NQR_line_MHz": 6.86}, "U": {"Vzz_1e21_V_per_m2": null}, "Pu": {"Vzz_1e21_V_per_m2": null}, "O1": {"Vzz_1e21_V_per_m2": -0.24, "asymmetry": 0.51, "Vzz_axis": "at 64° to its shortest bond (to U)", "isotope": "17O", "quadrupole_coupling_size_MHz": 0.151, "highest_NQR_line_MHz": 0.043}, "O2": {"Vzz_1e21_V_per_m2": 1.08, "asymmetry": 0.69, "Vzz_axis": "at 83° to its shortest bond (to U)", "isotope": "17O", "quadrupole_coupling_size_MHz": 0.667, "highest_NQR_line_MHz": 0.186}, "O3": {"Vzz_1e21_V_per_m2": 1.17, "asymmetry": 0.27, "Vzz_axis": "at 83° to its shortest bond (to U)", "isotope": "17O", "quadrupole_coupling_size_MHz": 0.725, "highest_NQR_line_MHz": 0.214}}}, "ground_state": {"method": "r²SCAN+U", "program": "dft", "energy_above_hull_meV_per_atom": 0, "magnetic_order": "ferromagnetic"}, "notes_on_the_results": {"notes": ["In 10²¹ V/m², Vzz comes out as +14.7 (asymmetry 0.27) at U and +20.7 (asymmetry 0.31) at Pu. That isn't given as a value, since the f shell may be partly filled, and this calculation can't be relied on for which of its orbitals are filled.", "By Löwdin's projections, O1's p orbital along the axis of Vzz holds 1.63 electrons, and the two across it 1.62 each on average; O2's p orbital along the axis of Vzz holds 1.63 electrons, and the two across it 1.62 each on average; O3's p orbital along the axis of Vzz holds 1.63 electrons, and the two across it 1.61 each on average. These counts move charge from anions to cations, so they compare only between sites with like neighbours, and to about 0.03 electron. In our tests an imbalance of under 0.2 electron followed the gradient poorly.", "The remaining notes are on the crystal's structure and ground state.", "The electrons with a U may settle in several states, and this is the lowest that a search found in this cell."]}, "run_times": {"this_property": ["r²SCAN+U single point with electric field gradients (20 atoms, 160 k-points, spin-polarised): 1.7 min on 16 vCPUs (Intel Xeon).", "r²SCAN+U single point (20 atoms, 160 k-points, spin-polarised): 2.0 min on 16 vCPUs (Intel Xeon).", "Together these used 59 vCPU-minutes."]}}